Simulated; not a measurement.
{"material": "amorphous Fe₅₅Y₂₀B₁₃Si₁₂", "nominal_atomic_percent": {"B": 13.0, "Fe": 55.0, "Si": 12.0, "Y": 20.0}, "how_its_cells_were_made": "The learned potential PET-OMat-S 1.0 cooled 4 melts of about 100 atoms (starting temperature 3100 to 3500 K) at 86 to 96 K/ps, with its pressure corrected to DFT's, to 45% of their starting temperature, and then to 300 K in a few ps. VASP, in r²SCAN at one k-point, with collinear spin from a ferromagnetic start, then relaxed each glass's atoms and volume at 0 K. So fast a quench leaves more disorder than a real glass has, and the composition may really crystallise or unmix.", "cell": "Number 2 of 4. One cell's values scatter about the glass's.", "atoms_in_the_cell": {"B": 13, "Fe": 56, "Si": 12, "Y": 21}, "structure": {"method": "A learned potential's quench, relaxed in r²SCAN by VASP.", "cubic_cell_side_angstrom": 11.585, "positions_angstrom": {"B": [[1.82, 4.73, 9.43], [3.03, 3.62, 10.3], [5.66, 1.28, 8.79], [2.58, 2.09, 7.62], [1.67, 0.72, 9.98], [8.03, 9.89, 2.31], [0.6, 4.36, 3.99], [8.3, 2.91, 10.91], [9.6, 4.07, 11.21], [8.5, 9.57, 3.98], [9.66, 5.55, 10.06], [10.87, 10.88, 6.65], [4.53, 11.58, 8.74]], "Fe": [[8.53, 7.53, 10.96], [5.95, 7.2, 10.32], [10.04, 5.16, 7.87], [1.38, 2.59, 9.2], [3.63, 1.77, 9.55], [9.17, 9.32, 7.19], [4.43, 1.44, 7.11], [6.73, 8.21, 1.17], [0.38, 0.74, 7.79], [8.78, 3.78, 9.26], [4.07, 4.34, 0.52], [2.41, 6.35, 8.23], [6.62, 2.33, 7.25], [3.27, 4.01, 8.1], [4.21, 3.72, 2.83], [6.66, 11.04, 1.24], [1.74, 3.1, 2.45], [8.57, 6.93, 6.86], [7.81, 6.02, 9.1], [5.7, 0.13, 10.5], [0.26, 6.16, 9.46], [9.12, 2.63, 1.15], [2.57, 4.84, 3.97], [11.28, 4.04, 10.03], [11.28, 3.62, 0.84], [2.6, 0.07, 8.08], [7.78, 1.62, 9.2], [8.86, 0.31, 1.49], [10.74, 3.14, 3.36], [11.36, 1.45, 1.9], [10.54, 6.19, 0.21], [7.53, 8.67, 5.51], [3.34, 11.27, 10.62], [1.59, 2.24, 11.56], [9.54, 0.19, 8.07], [9.3, 10.95, 5.37], [8.04, 11.48, 10.71], [10.09, 10.32, 2.81], [11.44, 6.95, 7.09], [1.63, 4.63, 11.57], [9.94, 7.54, 8.96], [11.01, 8.8, 10.74], [3.84, 1.64, 4.07], [5.95, 1.01, 5.22], [2.18, 7.94, 6.4], [7.41, 8.29, 8.66], [3.72, 5.77, 10.16], [0.93, 6.21, 5.06], [1.26, 10.05, 6.97], [7.62, 11.42, 3.78], [1.33, 10.32, 9.77], [6.35, 9.35, 3.45], [2.82, 5.75, 1.87], [0.31, 5.64, 2.35], [11.03, 9.91, 8.48], [9.05, 9.61, 0.53]], "Si": [[6.71, 9.47, 10.73], [5.29, 11.53, 3.17], [10.61, 2.61, 8.33], [1.08, 8.26, 8.71], [7.02, 1.73, 0.31], [4.67, 6.73, 0.67], [7.63, 4.58, 7.16], [9.67, 1.04, 3.56], [9.57, 4.75, 2.05], [11.16, 8.35, 1.56], [9.06, 9.79, 9.62], [3.17, 5.87, 5.98]], "Y": [[2.02, 8.09, 3.35], [6.84, 10.91, 7.54], [4.04, 10.26, 5.55], [4.15, 1.52, 1.05], [5.25, 6.61, 3.58], [5.02, 3.79, 5.61], [9.72, 5.22, 4.94], [7.15, 5.1, 0.52], [10.63, 0.91, 10.65], [7.14, 2.65, 3.08], [5.51, 6.74, 7.32], [0.74, 0.57, 4.76], [10.88, 8.7, 5.01], [0.94, 3.91, 6.6], [1.86, 7.58, 11.45], [8.72, 7.38, 2.68], [3.95, 9.05, 9.02], [4.37, 9.58, 1.16], [9.05, 2.15, 6.07], [5.74, 3.77, 9.54], [1.11, 10.8, 1.06]]}}, "density": {"method": "The volume that VASP's r²SCAN gave after the learned potential's quench.", "known_error": "Against 31 measured amorphous metals it was 3% high on average, and its root-mean-square error in a change was 9%.", "g_per_cm3": 5.84}}